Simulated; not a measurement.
{"defect": "P in place of Si", "passivant": "H", "place": "7.3 Å into the Si₀.₇₅Ge₀.₂₅ from interface 1, the upper (001) face of Si₀.₇₅Ge₀.₂₅ under SiO₂", "stack": "HfO₂/SiO₂ on Si₀.₇₅Ge₀.₂₅(001)", "series": ["H beside P on the Si site of Si₀.₇₅Ge₀.₂₅ in a stack of HfO₂/SiO₂ on Si₀.₇₅Ge₀.₂₅(001), by its depth at interface 1, the upper (001) face of Si₀.₇₅Ge₀.₂₅ under SiO₂"], "model": "The clean cell has 289 atoms and is 10.9 × 10.9 Å in the plane. It repeats 16 Å of Si₀.₇₅Ge₀.₂₅, 6 Å of amorphous SiO₂, 10 Å of amorphous HfO₂ and 6 Å of amorphous SiO₂, with no vacuum. The cell is a periodic stack of 16 Å of Si₀.₇₅Ge₀.₂₅(001), at Si's r²SCAN lattice in the plane, and 10 Å of amorphous HfO₂, of about 9.5 g/cm³, with 6 Å of amorphous SiO₂ between them on each side. The alloy is ordered, and its outermost plane on each face is all Si. The channel's two faces have 24 Si–O and 4 Si–H bonds, and 2 Si–Si between their own atoms. The film has just enough oxygen to close every shell. The learned potentials NEP89 and PET-MAD melted the film and cooled it over about 160 ps, with restraints that kept the faces' chosen bonds, the layers and a small dipole, and kept it from crystallising. It was chosen from several such quenches for a clean gap and a weak field in the channel, in r²SCAN, as HfO₂/SiO₂ on Si(001), whose elements were then changed. r²SCAN made and undid 12 defects in it, to let it settle, and relaxed its atoms and its period. A real interface has many local structures, and this is only one model.", "method": "Plane-wave PAW DFT in our DFT code, with waves that fade out about a cutoff of 510 eV and end at 561, the one k-point (¼, ¼, ¼) and 0.01 eV of Gaussian smearing. The meta-GGA r²SCAN and the screened hybrid HSE06 each relaxed all the atoms, at a fixed lattice. The learned potential PET-MAD, which knows no charge, relaxed 46 starts of the bare defect and 88 with the passivant, and proposed their forms. Rough neutral single points, and then the relaxed states' orbitals, suggested which charges could be stable with the Fermi level between about -0.2 and 1.2 eV on HSE06's scale below. No charge past ±4 was tried, nor past ±2 in a cell that differs from the clean one only by an O atom or an added H. r²SCAN relaxed the likeliest forms, and any that were built by rule, with the charge +1, 0 or −1 when bare and +2, +1 or 0 with the passivant. In each charge that the bare defect or the passivated one held, it also relaxed any new form among the lowest two that another learned potential found from those forms and 32 or more distortions. For the bare and the passivated defect that search had two rounds, whose starts and forms are counted together, repeats included. The second had more and other distortions, and handed up to twice as many forms to r²SCAN. HSE06 relaxed the lowest of them, and further starts. Each charge's lowest state was then solved again with a free spin and a search for lower electronic states. A charge counts only if it stays at the defect, and its periodic images are removed by this study's own solution of Komsa and Pasquarello's model for layered dielectrics. The single points are only of the charges that HSE06 holds. So small a cell can't show a shallow level. A layer's band edges are calculated apart, in the same functional on a k-mesh, and lined up by the potential at its inner atoms. They are the bulk material's, and lack a thin layer's confinement, though a monolayer's are those of the lone sheet. A crystal's have r²SCAN's shift from spin–orbit coupling, which nothing else has, and a glass's lie in the tails of its bands. No energy has vibrations or temperature.", "known_errors": "Against 10 measured activation energies of H₂'s reaction with dangling bonds and of the H's loss, with zero-point terms, HSE06 was 0.35 eV off on average (16% of their size). That missed our marks, but beat predicting no change between like cases. The others' mean misses were: HISS 0.36 eV (17%), r²SCAN 0.39 eV (18%). At the Si and Ge of a channel, its barriers counted from H₂ in the gas were on average 0.33 eV too low (21%), and its energies to free an H atom 0.48 eV too high (18%). Some of the measured barriers count from H₂ dissolved in the oxide, which could move that first error by 0.1 eV (6%) either way. Those are all in Si, SiGe, SiC or SiO₂, and no other material's, passivant's or step's energy was checked. r²SCAN's anharmonic X–H stretches were on average 2.6% from 12 measured ones, some of them on free surfaces. That failed our check, as it did no better between like cases than predicting no change. Against 10 measured levels of dangling bonds at Si and SiC under SiO₂, HSE06 was 0.58 eV off on average (28% of the gap). That failed our check, as it did no better between like cases than predicting no change. On Si its +1/0 levels were on average 0.31 eV too low (28%), and its 0/−1 levels 0.13 eV too high (12%). On SiC those of a C adatom over a second-layer C, which may not be the measured centre, were 2.01 eV too high (62%). Against 46 measured levels of main-group defects in bulk crystals, placed in the middle of such stacks' channels, HSE06 gave a value for 43, and was 0.13 eV off on average (7% of the gap). That missed our marks, but beat predicting no change between like cases. Against 24 measured levels of transition metals placed likewise, HSE06 was 0.18 eV off on average (13% of the gap). That passed our check. Against 9 measured levels in insulators, which are less surely assigned, HSE06 gave a value for 7, and was 0.54 eV off on average (8% of the insulator's calculated gap), mostly too low. That missed our marks, but beat predicting no change between like cases. Against 36 measured valence offsets at insulators, HSE06 was 0.73 eV off on average (36% of their size), mostly too low. That missed our marks, but beat predicting no change between like cases. HSE06's isotropic hyperfine couplings were a median of 22% from 9 measured ones. That missed our marks, but beat predicting no change between like cases. This stack's HSE06 barrier for holes from amorphous HfO₂ into amorphous SiO₂, as a mean over its interfaces, is 0.54 eV (53%) under the median of 2 laboratories' measurements. A 4×4 k-mesh moved r²SCAN's formation energies of seven defects by up to 0.03 eV (about 1%) in a stack on Si that is 12 Å wide, and a Si vacancy's by 0.18 eV (about 5%) in one of 11 Å. The search for forms had one round unless the method says two, and it can miss a lower one, above all in a glass. After one round, a harder search put some charge over 0.1 eV lower in r²SCAN in 18 of 70 random defects, by 0.55 eV on average (19% of those formation energies) and up to 1.3. After two, a third round did so in 8 of 50 others, by 0.47 eV on average (23% of those formation energies) and up to 1.0. A state with fewer than two unpaired electrons had our DFT code's light search for lower electronic states, and its standard one lowered none of 180 such states. In 139 defects, VASP's r²SCAN levels on the same structures differed by 0.02 eV on average (0.8% of the first layer's HSE06 gap). In 73 cases drawn at random, a wider search from another seed found a passivated form over 0.1 eV lower in r²SCAN for 21, by up to 3.44 eV (74% of its binding energy). In 69 cases, VASP's r²SCAN binding energy on the same structures differed by 0.03 eV on average (0.5%).", "notes": ["In HSE06's charge +2 and 0 the passivant isn't bonded to P290, as it is in the rest. A level between the two sorts moves the passivant, which may have a barrier.", "The lone interstitial: In HSE06's charge +1 it brings the new bonds Si39–H290 and Si47–H290. In HSE06's charge −1 it brings the new bond Si52–H290.", "Bare: None of the other charges that were tried gave HSE06 a deep level in that range. This cell can't show a shallow level.", "With the passivant: In charge 0 it lies 7.5 Å into the Si₀.₇₅Ge₀.₂₅ from interface 4, the lower (001) face of Si₀.₇₅Ge₀.₂₅ under SiO₂.", "With the passivant: At a level outside the gap of Si₀.₇₅Ge₀.₂₅, one of the two charges would in time give its carrier to those bands. It stays at the defect here, since this thin cell's gap is wider or its own atoms hold it."], "conventions": "Edges, levels and orbitals count from each functional's own valence edge of Si₀.₇₅Ge₀.₂₅, where that layer comes nearest to the bare defect, though a lone interstitial inside that layer counts from the edge at its own place. A built-in field makes that edge vary with depth, which moves any energy that changes the charge. A binding energy is what it takes to remove the passivant, and a reaction energy is negative where passivation gives energy off. An energy at an edge or at mid-gap has the Fermi level there in Si₀.₇₅Ge₀.₂₅, and each defect in its lowest held charge. Atoms keep their numbers in the clean stack, added ones follow those, and z runs across the layers. Each near atom is at its periodic image nearest the defect, so a bond may cross the cell's edge. An IAO charge is an atom's charge in our DFT code's intrinsic atomic orbitals.", "band_edges_eV": {"HSE06": {"Si₀.₇₅Ge₀.₂₅": {"valence": 0.0, "conduction": 0.91}, "amorphous SiO₂": {"valence": -4.25, "conduction": 3.23}, "amorphous HfO₂": {"valence": -3.48, "conduction": 2.07}}, "HISS": {"Si₀.₇₅Ge₀.₂₅": {"valence": 0.0, "conduction": 1.17}, "amorphous SiO₂": {"valence": -4.76, "conduction": 3.78}, "amorphous HfO₂": {"valence": -3.94, "conduction": 2.42}}, "TASK": {"Si₀.₇₅Ge₀.₂₅": {"valence": 0.0, "conduction": 0.84}, "amorphous SiO₂": {"valence": -4.02, "conduction": 4.48}, "amorphous HfO₂": {"valence": -3.21, "conduction": 2.11}}, "r²SCAN": {"Si₀.₇₅Ge₀.₂₅": {"valence": 0.0, "conduction": 0.57}, "amorphous SiO₂": {"valence": -3.62, "conduction": 2.74}, "amorphous HfO₂": {"valence": -2.94, "conduction": 1.5}}, "G₀W₀ from HSE06, in the bulk crystal, on HSE06's scale, with no like correction to the defect's levels": {"known_error": "G₀W₀'s edges aren't shown to be better than the hybrids'. It has no vertex terms or vibrations, its gap of Si is 1.41 eV, or 26% over the 1.12 measured at room temperature, and a start from r²SCAN made seven crystals' gaps 6 to 15% narrower.", "Si₀.₇₅Ge₀.₂₅": {"valence": -0.55, "conduction": 0.63}}}, "binding_energy_eV": {"against a free H atom": {"with both in charge +1": {"HSE06": 0.59, "HISS": 0.54, "r²SCAN": 0.76}, "at the valence edge": {"HSE06": 0.87, "HISS": 0.96, "r²SCAN": 0.97}, "at mid-gap": {"HSE06": 1.14, "HISS": 0.97, "r²SCAN": 1.26}, "at the conduction edge": {"HSE06": 1.59, "HISS": 1.56, "r²SCAN": 1.54}}, "against interstitial H, as found at one place 6.6 Å into the Si₀.₇₅Ge₀.₂₅": {"at the valence edge, where HSE06 gives that the charge +1": {"HSE06": -0.33, "r²SCAN": -0.12}, "at mid-gap, where HSE06 gives that the charge +1": {"HSE06": 0.4, "r²SCAN": 0.45}, "at the conduction edge, where HSE06 gives that the charge −1": {"HSE06": 0.49, "r²SCAN": 0.46}}}, "reaction_energy_at_mid-gap_eV": {"exchanging atoms with H₂ molecules": {"HSE06": 1.13, "HISS": 1.29, "r²SCAN": 1.08}}, "effect on the gap of Si₀.₇₅Ge₀.₂₅": {"bare, it has the charge +1 across the gap, as a fixed charge or an ionised donor; with the passivant, it has a deep level in the gap": ["HSE06", "HISS"], "bare, it has the charge +1 across the gap, as a fixed charge or an ionised donor; with the passivant, it is neutral across the gap": ["TASK", "r²SCAN"]}, "lowest_held_charges_as_the_Fermi_level_rises_through_that_gap": {"bare": {"HSE06": ["+1"], "HISS": ["+1"], "TASK": ["+1"], "r²SCAN": ["+1"]}, "passivated": {"HSE06": ["+2", "0"], "HISS": ["+2", "0"], "TASK": ["0"], "r²SCAN": ["0"]}}, "charge_transition_levels_eV": {"bare": "No deep level was found.", "passivated": {"+2/+1, which are never the lowest together in HSE06": {"HSE06": 0.28, "HISS": 0.42, "TASK": 0.04, "r²SCAN": 0.04}, "+2/0": {"HSE06": 0.09, "HISS": 0.29, "TASK": -0.08, "r²SCAN": -0.09}, "+1/0, which are never the lowest together in HSE06": {"HSE06": -0.09, "HISS": 0.15, "TASK": -0.19, "r²SCAN": -0.21}}}, "agreement_of_the_functionals": {"spread_of_the_binding_energy_at_mid-gap": "0.29 eV, or 25% of HSE06's binding energy", "all_give_the_reaction_with_the_elements_one_sign": true}, "bare_at_mid-gap_in_HSE06": [{"charge": "+1", "net_spin_moment_mu_B": 0, "atoms": [{"atom": "P290", "bonds_angstrom": {"Si63": 2.327, "Si47": 2.345, "Ge60": 2.39, "Ge44": 2.396}, "bond_angles_degrees": [107.0, 109.2, 109.4, 109.6, 110.6, 111.0], "iao_charge": 0.01}], "new_bonds_angstrom": {"Ge44–P290": 2.4, "Si47–P290": 2.34, "Ge60–P290": 2.39, "Si63–P290": 2.33}, "largest_move_of_a_host_atom_angstrom": {"within 5 Å": 0.03, "beyond": 0.04}, "included_correction_for_periodic_images_eV": -0.07}], "passivated_in_HSE06": [{"charge": "+2", "net_spin_moment_mu_B": 0, "atoms": [{"atom": "P290", "bonds_angstrom": {"Si47": 2.304, "Si63": 2.335, "Ge60": 2.393, "Ge44": 2.406}, "bond_angles_degrees": [100.9, 108.5, 111.4, 111.4, 111.5, 112.6], "iao_charge": 0.0}, {"atom": "H291", "bonds_angstrom": {"Si47": 1.571, "Si39": 1.631}, "bond_angles_degrees": [166.7], "iao_charge": -0.14}, {"atom": "Si39", "bonds_angstrom": {"H291": 1.631, "Si31": 2.317, "Si48": 2.328, "Ge32": 2.384}, "bond_angles_degrees": [94.1, 101.3, 106.4, 116.0, 116.5, 117.6], "iao_charge": 0.25, "iao_charge_in_the_clean_stack": 0.03}, {"atom": "Si47", "bonds_angstrom": {"H291": 1.571, "P290": 2.304, "Si55": 2.352, "Si36": 2.369}, "bond_angles_degrees": [98.2, 98.5, 106.8, 115.2, 116.3, 117.4], "iao_charge": 0.31, "iao_charge_in_the_clean_stack": 0.0}], "new_bonds_angstrom": {"Si39–H291": 1.63, "Ge44–P290": 2.41, "Si47–P290": 2.3, "Si47–H291": 1.57, "Ge60–P290": 2.39, "Si63–P290": 2.34}, "broken_bonds_angstrom": {"Si39–Si47": 3.18}, "largest_move_of_a_host_atom_angstrom": {"within 5 Å": 0.42, "beyond": 0.06}, "localised_orbitals": [{"eV": 0.42, "spin": "both", "filling": 0.0, "share_on_the_near_atoms": 0.62, "largest_shares": {"Si47": 0.16, "Si39": 0.16, "H291": 0.1, "Si48": 0.03}}], "included_correction_for_periodic_images_eV": -0.29}, {"charge": "+1", "net_spin_moment_mu_B": 1, "atoms": [{"atom": "P290", "bonds_angstrom": {"H291": 1.653, "Si63": 2.263, "Ge60": 2.339, "Ge44": 2.354}, "bond_angles_degrees": [95.9, 100.4, 102.0, 115.9, 117.0, 119.2], "iao_charge": 0.04}, {"atom": "H291", "bonds_angstrom": {"Si47": 1.644, "P290": 1.653}, "bond_angles_degrees": [177.3], "iao_charge": -0.06}], "new_bonds_angstrom": {"Ge44–P290": 2.35, "Si47–H291": 1.64, "Ge60–P290": 2.34, "Si63–P290": 2.26, "P290–H291": 1.65}, "largest_move_of_a_host_atom_angstrom": {"within 5 Å": 0.4, "beyond": 0.11}, "hirshfeld_spins": {"P290": 0.33, "Si47": 0.23}, "hyperfine_couplings_MHz": [{"atom": "P290", "isotope": "P-31", "isotropic": 355.5, "principal_values": [202.8, 205.8, 657.8]}, {"atom": "Si47", "isotope": "Si-29", "isotropic": -108.8, "principal_values": [-190.7, -68.2, -67.7]}, {"atom": "H291", "isotope": "H-1", "isotropic": -28.4, "principal_values": [-50.6, -50.5, 15.9]}, {"atom": "Si63", "isotope": "Si-29", "isotropic": 7.9, "principal_values": [6.9, 7.2, 9.6]}], "localised_orbitals": [{"eV": -0.49, "spin": "up", "filling": 1.0, "share_on_the_near_atoms": 0.69, "largest_shares": {"P290": 0.22, "Si47": 0.13, "H291": 0.12}}, {"eV": 0.58, "spin": "down", "filling": 0.0, "share_on_the_near_atoms": 0.72, "largest_shares": {"P290": 0.23, "Si47": 0.15, "H291": 0.12}}], "included_correction_for_periodic_images_eV": -0.08}, {"charge": "0", "net_spin_moment_mu_B": 0, "atoms": [{"atom": "P290", "bonds_angstrom": {"Si63": 2.295, "Ge60": 2.361, "Si47": 2.384, "Ge44": 2.385}, "bond_angles_degrees": [98.0, 109.3, 110.4, 111.9, 112.6, 114.3], "iao_charge": -0.03}, {"atom": "H291", "bonds_angstrom": {"Si47": 1.601}, "iao_charge": -0.22}], "new_bonds_angstrom": {"Ge44–P290": 2.38, "Si47–P290": 2.38, "Si47–H291": 1.6, "Ge60–P290": 2.36, "Si63–P290": 2.29}, "largest_move_of_a_host_atom_angstrom": {"within 5 Å": 0.35, "beyond": 0.09}, "included_correction_for_periodic_images_eV": -0.01, "near_atoms_angstrom": {"P290": [-0.11, -0.13, 1.26], "H291": [0.11, 0.13, -1.26], "Si47": [1.07, 1.09, -0.42], "Ge44": [-1.49, -1.43, -0.19], "Si39": [2.74, -0.08, -1.59], "Si34": [-0.09, -2.77, -1.57], "Si36": [-0.11, 2.73, -1.65], "Si63": [1.22, -1.44, 2.59], "Si35": [-2.79, -0.02, -1.6], "Ge60": [-1.44, 1.27, 2.62], "Si31": [1.3, -1.42, -2.85], "Si28": [-1.46, 1.33, -3.0], "Si55": [2.49, 2.5, 1.11], "Ge53": [2.6, -2.76, 1.15], "Si49": [-2.86, -2.82, 1.2], "Si20": [-0.03, -0.08, -4.24], "Si71": [2.59, -0.06, 3.9], "Si66": [-0.1, -2.81, 3.99], "Si67": [-2.85, -0.13, 3.97]}}], "hydrogen's_vibrations_in_r²SCAN": {"charge": "0", "stretches_with_only_that_bond's_atoms_moving_per_cm": [{"bond": "Si47–H291", "length_angstrom": 1.586, "with_H": {"harmonic": 1534, "anharmonic_fundamental": 1408}, "with_D": {"harmonic": 1104, "anharmonic_fundamental": 1038}}], "harmonic_modes_of_its_H_with_all_other_atoms_held_per_cm": [773, 904, 1517], "their_zero_point_energy_eV": {"H": 0.198, "D": 0.14}}, "higher_forms_with_the_passivant": {"charge +2": {"HSE06": [{"eV_higher": 0.05, "net_spin_moment_mu_B": 0, "new_bonds_angstrom": {"Ge44–P290": 2.41, "Si47–P290": 2.36, "Ge53–H291": 1.7, "Ge60–P290": 2.38, "Si63–P290": 2.3, "Si63–H291": 1.54}, "broken_bonds_angstrom": {"Ge53–Si63": 3.21}}], "r²SCAN": [{"eV_higher": 0.05, "net_spin_moment_mu_B": 0, "new_bonds_angstrom": {"Ge44–P290": 2.41, "Si47–P290": 2.36, "Ge53–H291": 1.69, "Ge60–P290": 2.39, "Si63–P290": 2.3, "Si63–H291": 1.55}, "broken_bonds_angstrom": {"Ge53–Si63": 3.21}}, {"eV_higher": 0.4, "net_spin_moment_mu_B": 0, "new_bonds_angstrom": {"Ge44–H291": 1.88, "Si47–P290": 2.33, "Ge60–P290": 2.38, "Si63–P290": 2.32, "P290–H291": 1.46}}]}, "charge +1": {"HSE06": [{"eV_higher": 0.07, "net_spin_moment_mu_B": 1, "new_bonds_angstrom": {"Si39–H291": 1.62, "Ge44–P290": 2.4, "Si47–P290": 2.28, "Si47–H291": 1.66, "Ge60–P290": 2.37, "Si63–P290": 2.33}, "broken_bonds_angstrom": {"Si39–Si47": 3.28}}], "r²SCAN": [{"eV_higher": 0.07, "net_spin_moment_mu_B": 1, "new_bonds_angstrom": {"Si39–H291": 1.62, "Ge44–P290": 2.41, "Si47–P290": 2.28, "Si47–H291": 1.65, "Ge60–P290": 2.37, "Si63–P290": 2.34}, "broken_bonds_angstrom": {"Si39–Si47": 3.27}}]}, "charge 0": {"HSE06": [{"eV_higher": 0.07, "net_spin_moment_mu_B": 0, "new_bonds_angstrom": {"Ge44–P290": 2.37, "Si47–P290": 2.31, "Ge60–P290": 2.63, "Si63–P290": 2.3, "P290–H291": 1.53}}], "r²SCAN": [{"eV_higher": 0.06, "net_spin_moment_mu_B": 0, "new_bonds_angstrom": {"Ge44–P290": 2.37, "Si47–P290": 2.32, "Ge60–P290": 2.64, "Si63–P290": 2.31, "P290–H291": 1.52}}, {"eV_higher": 0.1, "net_spin_moment_mu_B": 0, "new_bonds_angstrom": {"Ge44–P290": 2.37, "Si47–P290": 2.33, "Ge60–P290": 2.36, "Si63–P290": 2.33, "Si63–H291": 1.63}}, {"eV_higher": 0.19, "net_spin_moment_mu_B": 0, "new_bonds_angstrom": {"Si39–H291": 1.65, "Ge44–P290": 2.4, "Si47–P290": 2.34, "Ge60–P290": 2.39, "Si63–P290": 2.33}}, {"eV_higher": 0.39, "net_spin_moment_mu_B": 0, "new_bonds_angstrom": {"Ge44–H291": 1.54, "Si47–P290": 2.28, "Ge60–P290": 2.33, "Si63–P290": 2.25}}]}}, "run_times": ["r²SCAN relaxation in our DFT code, 40 runs (289 to 290 atoms): 197 to 1,441 s each on 16 vCPUs (AMD EPYC, Intel Xeon, Intel Xeon 6975P-C).", "search of the defect's forms with the learned potential PET-MAD, 6 runs (289 to 290 atoms): 290 to 645 s each on 16 vCPUs (AMD EPYC, Intel Xeon).", "r²SCAN single point with a search for lower states in our DFT code, 8 runs (289 to 290 atoms): 242 to 1,090 s each on 32 vCPUs (AMD EPYC, Intel Xeon).", "r²SCAN rough single points on the proposed forms in our DFT code, 15 runs (289 to 290 atoms): 166 to 632 s each on 16 vCPUs (AMD EPYC, Intel Xeon).", "r²SCAN relaxation in our DFT code, 17 runs (289 to 290 atoms): 223 to 1,093 s each on 32 vCPUs (AMD EPYC, Intel Xeon).", "relaxations with a learned potential, and not DFT, 14 runs (289 to 290 atoms): 5 to 16 s each on one shared H100.", "HSE06 relaxation in our DFT code, 5 runs (289 to 290 atoms): 541 to 3,007 s each on 32 vCPUs (AMD EPYC, AMD EPYC 9755, Intel Xeon).", "HSE06 single point with a search for lower states in our DFT code, 3 runs (289 to 290 atoms): 76 to 87 s each on one H200.", "HSE06 relaxation in our DFT code, 9 runs (289 to 290 atoms): 25 to 53 s each on one H100.", "HSE06 single point with a search for lower states in our DFT code, 5 runs (289 to 290 atoms): 72 to 86 s each on one H100.", "HISS single point with a search for lower states in our DFT code, 5 runs (289 to 290 atoms): 85 to 119 s each on one H100.", "TASK single point with a search for lower states in our DFT code, 4 runs (289 to 290 atoms): 21 to 32 s each on one H100.", "TASK single point with a search for lower states in our DFT code (289 atoms): 222 s on 32 vCPUs (AMD EPYC).", "r²SCAN relaxation in our DFT code (290 atoms): 25 s on one H100.", "r²SCAN displacements of hydrogen in our DFT code (290 atoms): 1,398 s on 16 vCPUs (Intel Xeon 6975P-C).", "HSE06 relaxation in our DFT code, 3 runs (290 atoms): 25 to 29 s each on one H200."]}